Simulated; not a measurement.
{"formula": "CsIO3", "space_group": "R3m", "property": "cell", "units": {"volume": "Å³ per atom", "a": "Å", "c": "Å"}, "notes": ["A calculated cell leaves out zero-point and thermal expansion, unless its method names them.", "The starting structure is a calculated one from the Open Quantum Materials Database, with 5 atoms in the primitive cell.", "A method without structure_from relaxed the crystal itself. Its time sums all of its runs on this crystal, with any search of magnetic orders. A method with structure_from starts from that ground state, whose runs its time leaves out, and so does one with relaxed_again_from, which then relaxes the crystal by its own method. Runs on elements and free atoms, which many crystals share, are mostly left out too. Machines differ, so like runs' times can differ severalfold. K-points are counted before symmetry."], "calculated": {"the local density approximation": [{"method": "LDA", "program": "our DFT code", "values": {"volume": 18.09, "a": 6.361, "c": 7.744}, "vCPU_hours": 0.046, "longest_run": "Our DFT code, LDA single point with band energies (5 atoms, 108 k-points, bands at 104 k-points): 12 s on 4 vCPUs (AMD EPYC)"}], "GGAs": [{"method": "AM05", "program": "VASP 6.6.1", "values": {"volume": 21.08, "a": 6.649, "c": 8.26}}, {"method": "BLYP", "program": "our DFT code", "values": {"volume": 24.0, "a": 6.865, "c": 8.82}, "vCPU_hours": 0.063, "longest_run": "Our DFT code, BLYP relaxation (5 atoms, 108 k-points, 7 steps): 16 s on 4 vCPUs (AMD EPYC)"}, {"method": "PBE", "program": "VASP 6.6.1", "values": {"volume": 22.2, "a": 6.738, "c": 8.469}}, {"method": "PBE", "program": "our DFT code", "values": {"volume": 22.17, "a": 6.737, "c": 8.459}, "vCPU_hours": 0.047, "longest_run": "Our DFT code, PBE relaxation (5 atoms, 108 k-points, 7 steps): 13 s on 4 vCPUs (Intel Xeon)"}, {"method": "PBEsol", "program": "our DFT code", "values": {"volume": 19.67, "a": 6.517, "c": 8.021}, "vCPU_hours": 0.048, "longest_run": "Our DFT code, PBEsol single point with band energies (5 atoms, 108 k-points, bands at 102 k-points): 14 s on 4 vCPUs (AMD EPYC)"}, {"method": "PBEsol", "program": "VASP 6.6.1", "values": {"volume": 19.67, "a": 6.519, "c": 8.016}}, {"method": "revPBE", "program": "our DFT code", "values": {"volume": 25.57, "a": 6.955, "c": 9.156}, "vCPU_hours": 0.064, "longest_run": "Our DFT code, revPBE relaxation (5 atoms, 108 k-points, 8 steps): 16 s on 4 vCPUs (Intel Xeon)"}, {"method": "RPBE", "program": "our DFT code", "values": {"volume": 26.56, "a": 7.007, "c": 9.37}, "vCPU_hours": 0.059, "longest_run": "Our DFT code, RPBE relaxation (5 atoms, 108 k-points, 9 steps): 12 s on 4 vCPUs (Intel Xeon)"}], "GGAs with dispersion forces": [{"method": "BEEF-vdW", "program": "VASP 6.6.1", "values": {"volume": 23.27, "a": 6.839, "c": 8.616}}, {"method": "optB86b-vdW", "program": "VASP 6.6.1", "values": {"volume": 19.92, "a": 6.545, "c": 8.057}}, {"method": "optB88-vdW", "program": "VASP 6.6.1", "values": {"volume": 20.16, "a": 6.568, "c": 8.097}}, {"method": "PBE+D3", "program": "our DFT code", "values": {"volume": 20.72, "a": 6.617, "c": 8.196}, "vCPU_hours": 0.043, "longest_run": "Our DFT code, PBE+D3 single point with band energies (5 atoms, 108 k-points, bands at 69 k-points): 11 s on 4 vCPUs (AMD EPYC)"}, {"method": "rev-vdW-DF2", "program": "VASP 6.6.1", "values": {"volume": 20.04, "a": 6.555, "c": 8.078}}, {"method": "revPBE+D3", "program": "our DFT code", "values": {"volume": 21.68, "a": 6.706, "c": 8.349}, "vCPU_hours": 0.059, "longest_run": "Our DFT code, revPBE+D3 relaxation (5 atoms, 108 k-points, 6 steps): 15 s on 4 vCPUs (AMD EPYC)"}, {"method": "rVV10", "program": "VASP 6.6.1", "values": {"volume": 20.21, "a": 6.574, "c": 8.101}}, {"method": "vdW-DF-cx", "program": "VASP 6.6.1", "values": {"volume": 19.71, "a": 6.525, "c": 8.02}}, {"method": "vdW-DF2", "program": "VASP 6.6.1", "values": {"volume": 22.0, "a": 6.734, "c": 8.405}}, {"method": "vdW-DF3-opt2", "program": "VASP 6.6.1", "values": {"volume": 19.72, "a": 6.525, "c": 8.023}}], "meta-GGAs": [{"method": "LAK", "program": "VASP 6.6.1", "values": {"volume": 20.83, "a": 6.648, "c": 8.164}}, {"method": "MS2", "program": "VASP 6.6.1", "values": {"volume": 20.65, "a": 6.636, "c": 8.12}}, {"method": "revTPSS", "program": "VASP 6.6.1", "values": {"volume": 20.81, "a": 6.643, "c": 8.168}}, {"method": "r²SCAN", "program": "our DFT code", "values": {"volume": 20.63, "a": 6.632, "c": 8.122}, "vCPU_hours": 0.05, "longest_run": "Our DFT code, r²SCAN single point (5 atoms, 500 k-points): 10 s on 4 vCPUs (AMD EPYC)"}, {"method": "r²SCAN", "program": "VASP 6.6.1", "values": {"volume": 20.59, "a": 6.629, "c": 8.114}}, {"method": "r²SCAN+D3", "program": "our DFT code", "values": {"volume": 20.07, "a": 6.581, "c": 8.024}, "vCPU_hours": 0.051, "longest_run": "Our DFT code, r²SCAN+D3 single point with band energies (5 atoms, 108 k-points, bands at 69 k-points): 15 s on 4 vCPUs (Intel Xeon)"}, {"method": "r²SCAN+D4", "program": "our DFT code", "values": {"volume": 20.22, "a": 6.596, "c": 8.048}, "vCPU_hours": 0.051, "longest_run": "Our DFT code, r²SCAN+D4 single point (5 atoms, 500 k-points): 14 s on 4 vCPUs (AMD EPYC)"}, {"method": "r²SCAN+rVV10", "program": "our DFT code", "values": {"volume": 19.72, "a": 6.548, "c": 7.966}, "vCPU_hours": 0.066, "longest_run": "Our DFT code, r²SCAN+rVV10 relaxation (5 atoms, 108 k-points, 7 steps): 17 s on 4 vCPUs (Intel Xeon)"}, {"method": "SCAN", "program": "VASP 6.6.1", "values": {"volume": 20.31, "a": 6.608, "c": 8.058}}], "hybrid functionals": [{"method": "B3LYP", "program": "our DFT code", "values": {"volume": 22.6, "a": 6.783, "c": 8.507}, "vCPU_hours": 0.2, "longest_run": "Our DFT code, B3LYP relaxation (5 atoms, 32 k-points, 6 steps): 24 s on 16 vCPUs (AMD EPYC)"}, {"method": "HSE06", "program": "our DFT code", "values": {"volume": 21.34, "a": 6.7, "c": 8.235}, "vCPU_hours": 0.27, "longest_run": "Our DFT code, HSE06 relaxation (5 atoms, 32 k-points, 6 steps): 21 s on 16 vCPUs (AMD EPYC)"}, {"method": "HSE06", "program": "VASP 6.6.1", "values": {"volume": 21.18, "a": 6.666, "c": 8.253}}, {"method": "HSE06+D3", "program": "our DFT code", "values": {"volume": 19.69, "a": 6.541, "c": 7.971}, "vCPU_hours": 0.15, "longest_run": "Our DFT code, r²SCAN+rVV10 relaxation (5 atoms, 108 k-points, 7 steps): 17 s on 4 vCPUs (Intel Xeon)"}, {"method": "HSEsol", "program": "our DFT code", "values": {"volume": 19.61, "a": 6.532, "c": 7.961}, "vCPU_hours": 0.18, "longest_run": "Our DFT code, HSEsol relaxation (5 atoms, 32 k-points, 5 steps): 21 s on 16 vCPUs (AMD EPYC)"}, {"method": "PBE0", "program": "our DFT code", "values": {"volume": 21.23, "a": 6.69, "c": 8.215}, "vCPU_hours": 0.18, "longest_run": "Our DFT code, PBE0 single point (5 atoms, 54 k-points): 14 s on 16 vCPUs (AMD EPYC)"}, {"method": "r²SCAN0", "program": "our DFT code", "values": {"volume": 20.28, "a": 6.615, "c": 8.028}, "vCPU_hours": 0.23, "longest_run": "Our DFT code, r²SCAN0 relaxation (5 atoms, 32 k-points, 5 steps): 26 s on 16 vCPUs (AMD EPYC)"}, {"method": "r²SCANh", "program": "our DFT code", "values": {"volume": 20.51, "a": 6.628, "c": 8.086}, "vCPU_hours": 0.14, "longest_run": "Our DFT code, r²SCAN single point (5 atoms, 500 k-points): 16 s on 4 vCPUs (Intel Xeon)"}]}, "without_a_value": [{"methods": ["r²SCAN in ABINIT"]}, {"methods": ["r²SCAN-L in VASP"], "why": "Our set-up doesn't run it."}, {"methods": ["OFR2 in VASP"], "why": "Our set-up doesn't run it."}]}